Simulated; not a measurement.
{"formula": "AgIO3", "space_group": "Pbca", "property": "relaxed structure and ground state", "method": {"name": "PBE0", "program": "dft", "in_general": "The crystal is relaxed with density functional theory in a plane-wave PAW code, using PBE0, a hybrid functional with a quarter of exact exchange, with spin. DFT starts from a learned potential's guess (PET-MAD or PET-OMat) where that lies near the starting structure, and from the starting structure too where the guess goes far. A few collinear magnetic orders are tried wherever a moment survives, and the relaxation keeps the starting symmetry unless such an order lowers it. All this is at 0 K, for perfectly ordered crystals, without zero-point energy, spin–orbit coupling, a Hubbard U or long-range dispersion forces. Here r²SCAN relaxes each crystal first and searches its magnetic orders. PBE0 then relaxes it again on a coarser k-mesh, and its energy is corrected to the usual mesh by the change that r²SCAN shows between the two. In HSE06, where we tested it, that leaves an error of about 2 meV per atom in an insulator, and up to 20 in a metal. Where both functionals give a crystal no moments and a gap of over 0.15 eV, and r²SCAN shows that the coarser mesh displaces its structure, that is corrected in the same way.", "caveats": ["Here k is in the reciprocal axes of the conventional cell. PBE0 is meant for wide gaps. In our tests, those that it put under 5 eV were 0.5 eV too wide on average, though ZnO's and AgCl's were a little too narrow."]}, "structure": {"cell": {"a": 5.8, "b": 7.52, "c": 15.067}, "sites": [["Ag", "8c", 0.2289, 0.1458, 0.2073], ["I", "8c", 0.2069, 0.6005, 0.9159], ["O", "8c", 0.0098, 0.5721, 0.0898], ["O", "8c", 0.0242, 0.7048, 0.4131], ["O", "8c", 0.1966, 0.1011, 0.8017]], "relaxed_in": "PBE0", "starting_structure": "a calculated one from the Materials Project", "before_relaxation": {"space_group": "Pca2_1", "cell": {"a": 15.531, "b": 7.364, "c": 5.798}, "sites": [["Ag", "4a", 0.2039, 0.096, 0], ["Ag", "4a", 0.2084, 0.6339, 0.0308], ["I", "4a", 0.0837, 0.8596, 0.5249], ["I", "4a", 0.0894, 0.3648, 0.4359], ["O", "4a", 0.0824, 0.1827, 0.216], ["O", "4a", 0.0825, 0.5629, 0.2411], ["O", "4a", 0.0895, 0.0592, 0.7165], ["O", "4a", 0.0985, 0.6749, 0.7354], ["O", "4a", 0.1958, 0.867, 0.4099], ["O", "4a", 0.2065, 0.3626, 0.4809]]}}, "values": {"volume_Å3_per_atom": 16.43, "density_g_per_cm3": 5.72, "formation_energy_eV_per_atom": -0.216, "band_gap_eV": 4.81, "least_direct_gap_eV": 4.86, "magnetic_order": "none"}, "notes_on_the_results": {"notes": ["Relaxed AgIO₃: space group Pbca, 40 atoms in the primitive cell, 16.43 Å³ per atom, 5.72 g/cm³", "The crystal began in space group Pca2_1 with 40 atoms in the primitive cell, and ended within 0.03 Å of this higher symmetry.", "Neighbours: Ag has 4 O (3 at 2.38 and 1 at 2.40 Å) and 2 Ag at 3.17 Å [AgO₄, with angles of 83 to 136°]. I has 3 O at 1.81 Å [IO₃ trigonal pyramid]. O1 has 1 I at 1.81 Å and 1 Ag at 2.40 Å (I–O–Ag 130°). O2 has 1 I at 1.81 Å and 1 Ag at 2.38 Å (I–O–Ag 122°). O3 has 1 I at 1.81 Å and 2 Ag at 2.38 Å.", "The strongest bonds, judged by their lengths, form layers, and the shortest contact between those is I–O at 2.87 Å.", "DFT ends in this structure both from the starting structure and from a learned potential's guess. Those two relaxations were in r²SCAN, from whose result PBE0 went on.", "Formation energy: −0.216 eV per atom, from fcc Ag (space group Fm-3m), solid I₂ (space group Cmce) and O₂ molecules.", "Magnetism: no moments.", "r²SCAN had relaxed the crystal to 15.67 Å³ per atom.", "The first relaxation, in r²SCAN, raised the starting structure's symmetry, so PBE0 began with the higher symmetry.", "Band gap (PBE0): 4.81 eV, indirect, from a point near k = (0, 0.33, 0) to Γ. At their nearest, the two edges' k-points lie 0.28 Å⁻¹ apart. The least direct gap is 4.86 eV, at Γ. On this structure r²SCAN's gap is 2.89 eV, and direct. Here k is in the reciprocal axes of the conventional cell. PBE0 is meant for wide gaps. In our tests, those that it put under 5 eV were 0.5 eV too wide on average, though ZnO's and AgCl's were a little too narrow."]}, "run_times": {"this_calculation": ["The learned potential PET-MAD, first guess at the structure, which DFT may not use (40 atoms): 17 s on 4 vCPUs (AMD EPYC).", "r²SCAN single point, 3 runs (40 atoms): from 19 s (18 k-points, spin-polarised) to 41 s (60 k-points) on 16 vCPUs, summing to 82 s.", "r²SCAN single point (40 atoms, 8 k-points): 15 s on 4 vCPUs (AMD EPYC).", "r²SCAN relaxation, 5 runs (40 atoms): from 16 s (12 k-points, 5 steps) to 38 s (18 k-points, 10 steps) on 16 vCPUs (AMD EPYC), summing to 1.9 min.", "PBE0 relaxation (40 atoms, 8 k-points, 8 steps): 3.7 min on 16 vCPUs (AMD EPYC).", "r²SCAN single point with band energies, 2 runs (40 atoms, 18 k-points): 28 s (bands at 11 k-points) and 60 s (bands at 37 k-points) on 16 vCPUs (Intel Xeon).", "PBE0 single point with band energies (40 atoms, 18 k-points, bands at 1 k-point): 97 s on 32 vCPUs (AMD EPYC).", "Together these used 3.2 vCPU-hours."]}}